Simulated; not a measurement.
{"formula": "Hf2TaIr", "space_group": "P4/mmm", "property": "orbital make-up of the electronic states", "method": {"name": "r²SCAN, with Löwdin's projections of the states", "program": "our DFT code", "known_error": "In our tests on 61 crystals, our DFT code and VASP agreed within 0.05 eV on a centre and 1 point on a share nine times in ten, but another choice of orbitals often changes a share by 10 to 60% of itself, and typically moves a centre by 0.1 eV, or by 0.3 for an early metal's d and 0.7 for a metal's p."}, "notes": ["Our DFT code projects the states on free atoms' orbitals, made orthogonal by Löwdin's method, and our own script averages over energy, so counts and shares are approximate.", "A shell's centre is the mean energy of the middle 80% of its filled states, over all its element's atoms, and its marks are the means around their 10% and 90% points. Its count includes its share of the bonds, so a formally empty shell has one too.", "Energies are from the Fermi level, and states are counted down to −12 eV, or −17 for Hf 5d and Ta 5d. A shell may have gaps between its marks, so its centre is a mean and needn't be a level. Weight in a distant band can pull a mark far out, and the centre too.", "Densities of states are of both spins, and are converged to about 5%, except beside narrow peaks and in dips. Those at the Fermi level are averaged over about 0.1 eV, so beside a steep edge they take in its tail.", "The rest of the states lies in shells that aren't named, such as most elements' outer s, or in no orbital, as between the atoms. Most metals' empty p shells aren't projected on, so their neighbours' counts and shares take in part of that weight.", "These states are calculated without spin–orbit coupling, which would split Hf 5d, Ir 5d and Ta 5d."], "values": {"filled_shells": {"Hf 5d": {"electrons_per_atom": 3.0, "centre_eV": -2.4, "lower_mark_eV": -4.8, "upper_mark_eV": -0.3}, "Ta 5d": {"electrons_per_atom": 4.0, "centre_eV": -1.57, "lower_mark_eV": -3.7, "upper_mark_eV": -0.4}, "Ir 5d": {"electrons_per_atom": 8.0, "centre_eV": -3.38, "lower_mark_eV": -4.8, "upper_mark_eV": -1.5}}, "states_at_the_fermi_level_per_eV_per_atom": 0.75, "mean_states_per_eV_per_atom_in_ranges_from_the_fermi_level": {"−1.5 to 0 eV": 0.98, "−0.3 to 0 eV": 0.97, "0 to 0.3 eV": 0.61, "0 to 1.5 eV": 0.67}, "shares_at_the_fermi_level_percent": {"Hf 5d": 42, "Ta 5d": 28, "Ir 5d": 16, "the rest": 14}, "states_at_the_fermi_level_per_eV_per_atom_of_its_element": {"Hf 5d": 0.63, "Ta 5d": 0.83, "Ir 5d": 0.49}}, "structure": {"cell": {"a": 3.267, "c": 6.951}, "sites": [["Hf", "2g", 0, 0, 0.2656], ["Ta", "1c", 0.5, 0.5, 0], ["Ir", "1d", 0.5, 0.5, 0.5]], "relaxed_in": "r²SCAN", "starting_structure": "a calculated one from the Alexandria database"}, "ground_state": {"method": "r²SCAN", "program": "our DFT code", "energy_above_hull_meV_per_atom": 113, "magnetic_order": "none"}, "notes_on_the_results": {"notes": ["Within 1.5 eV of the Fermi level the density of states, per eV and atom and averaged over about 0.1 eV, is highest (1.22) at −1.25 eV. It stays above half of that from −2.12 to +0.13 eV, which reaches beyond those 1.5 eV. Within 1.5 eV of the Fermi level it is lowest (0.60) at +0.65 eV."]}, "run_times": {"this_property": ["Our DFT code, r²SCAN single point with density of states (4 atoms, 605 k-points, 4,000-point k-mesh for the density of states): 31 s on 4 vCPUs (Intel Xeon)."]}}